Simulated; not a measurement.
{"formula": "CsTaMoO6", "space_group": "Imma", "property": "orbital make-up of the electronic states", "method": {"name": "r²SCAN, with Löwdin's projections of the states", "program": "our DFT code", "known_error": "In our tests on 61 crystals, our DFT code and VASP agreed within 0.05 eV on a centre and 1 point on a share nine times in ten, but another choice of orbitals often changes a share by 10 to 60% of itself, and typically moves a centre by 0.1 eV, or by 0.3 for an early metal's d and 0.7 for a metal's p."}, "notes": ["Our DFT code projects the states on free atoms' orbitals, made orthogonal by Löwdin's method, and our own script averages over energy, so counts and shares are approximate.", "A shell's centre is the mean energy of the middle 80% of its filled states, over all its element's atoms, and its marks are the means around their 10% and 90% points. Its count includes its share of the bonds, so a formally empty shell has one too.", "What a shell has below the lowest energy that is counted, as in the 2s bands of N, O and F, is left out, so its count can be short.", "Energies are from the valence-band top, and states are counted down to −12 eV, or −17 for Cs 5p. A shell may have gaps between its marks, so its centre is a mean and needn't be a level. Weight in a distant band can pull a mark far out, and the centre too.", "The shares of the highest filled and the lowest empty state are means over any states that are degenerate with them. Those within 0.3 eV can differ, since a flatter band nearby can outweigh that state.", "The rest of the states lies in shells that aren't named, such as most elements' outer s, or in no orbital, as between the atoms. Most metals' empty p shells aren't projected on, so their neighbours' counts and shares take in part of that weight.", "The empty d shell of Cs isn't projected on, so the other atoms' shares take in part of that weight.", "These states are calculated without spin–orbit coupling, which would split Cs 5p and Ta 5d.", "The remaining notes are on the crystal's structure and ground state.", "The gap in r²SCAN is typically 20 to 30% too narrow, by our tests."], "structure": {"cell": {"a": 7.305, "b": 7.373, "c": 10.393}, "sites": [["Cs", "4e", 0, 0.25, 0.6268], ["Ta", "4a", 0, 0, 0], ["Mo", "4c", 0.25, 0.25, 0.25], ["O", "4e", 0, 0.25, 0.3066], ["O", "4e", 0, 0.25, 0.9362], ["O", "16j", 0.1891, 0.069, 0.1276]], "relaxed_in": "r²SCAN", "starting_structure": "a calculated one from the Alexandria database"}, "values": {"filled_shells": {"Cs 5p": {"electrons_per_atom": 6.0, "centre_eV": -6.2, "lower_mark_eV": -6.4, "upper_mark_eV": -5.5}, "Ta 5d": {"electrons_per_atom": 2.3, "centre_eV": -3.31, "lower_mark_eV": -5.3, "upper_mark_eV": -1.4}, "Mo 4d": {"electrons_per_atom": 3.3, "centre_eV": -4.11, "lower_mark_eV": -5.8, "upper_mark_eV": -1.9}, "O 2p": {"electrons_per_atom": 4.9, "centre_eV": -2.14, "lower_mark_eV": -4.9, "upper_mark_eV": -0.4}}, "shares_within_0.3_eV_of_the_valence_band_top_percent": {"O 2p": 97, "Ta 5d": 1, "the rest": 2}, "shares_within_0.3_eV_of_the_conduction_band_bottom_percent": {"Mo 4d": 61, "O 2p": 33, "Ta 5d": 3, "the rest": 4}, "shares_of_the_highest_filled_state_percent": {"O 2p": 98, "the rest": 1}, "shares_of_the_lowest_empty_state_percent": {"Mo 4d": 60, "O 2p": 30, "Ta 5d": 6, "the rest": 3}}, "ground_state": {"method": "r²SCAN", "program": "our DFT code", "energy_above_hull_meV_per_atom": 0, "magnetic_order": "none"}, "notes_on_the_results": {"notes": ["The highest energy at which Cs 5p holds most of the states is −6.00 eV, with no empty range between that and the next filled states."]}, "run_times": {"this_property": ["Our DFT code, r²SCAN single point with density of states (18 atoms, 5×5×5 k-mesh, 11×11×11 k-mesh for the density of states): 24 s on 16 vCPUs (AMD EPYC)."]}}